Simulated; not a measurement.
{"formula": "CuWO4", "space_group": "P-1", "property": "lattice thermal conductivity", "of": {"temperature_K": 300}, "method": {"name": "the phonons' Boltzmann equation with three-phonon, four-phonon and isotope scattering but none by spins, and wave-like tunnelling between branches, on forces from r²SCAN", "program": "The DFT code, phono3py 4.13 and FourPhonon 1.3, with our own scripts for the force constants", "known_error": "In our test of r²SCAN near 300 K on 44 crystals that are bonded in three dimensions, it lay typically 13% above single crystals' measured values and 50% above polycrystals', and one in ten was off by a factor of 2. None of those was a metal or a magnet, or held hydrogen."}, "notes": ["The crystal is taken as perfectly ordered, and any mixing of its elements on one kind of site, as in a solid solution, would usually lower the conductivity, and greatly if their masses differ widely.", "The conductivity is a mean over directions, for the perfect lattice as it is at 0 K, whether or not that survives to this temperature.", "The force constants were fitted to the forces in 70 randomly displaced supercells, with Born charges found by perturbation theory with PBEsol+U, on the crystal as relaxed in that, with a U of 7 eV on Cu and 6.2 eV on W.", "The forces are those of the antiferromagnetic state that was calculated, at 0 K. Heat that the spins carry is left out, and so is their scattering of phonons. That scattering would lower the lattice's part, above all where the spins are disordered. In our test at 300 K, MnF₂, MnO and MnTe, and NiO and Fe₂O₃ with a U, came out at 0.7 to 1.4 times their measured conductivities, but Cr₂O₃ at 3.4 times.", "The strongest bonds set the cubic forces' share, which says little of a loosely held atom.", "The carriers' medians are weighted by the heat that each mode carries, and that of the free path needn't be the product of the other two. These medians follow whichever modes still carry the heat, so more scattering can raise them.", "The carriers' speed along a direction is only its part that way, and the figures that name no direction are of the mean.", "Branches are counted from the lowest at each wavevector.", "The phonons' mesh has 729 wavevectors, and a listed mode's share of the heat is that of all its equivalent wavevectors together. The modes nearest Γ also stand for the longer waves that the mesh misses, so their shares, and those of the lowest frequencies, depend on the mesh.", "Tunnelling between branches is in the conductivity, and is left out of the shares of the heat and of the medians.", "The grains' walls are taken to scatter every phonon. The values by axis within one grain have the bulk crystal's tunnelling.", "The heat capacity and the diffusivity too are the vibrations' alone.", "Wavevectors q are in the reciprocal axes of the conventional cell.", "The values leave out spin–orbit coupling.", "The remaining notes are on the crystal's structure and ground state.", "A crystal with this formula and space group has been made, but this one began from another, predicted structure, and needn't have the same arrangement of atoms.", "r²SCAN can choose the wrong magnetic order, or give one to a crystal that really has none."], "caution": "The crystal's structure or ground state is in some doubt; see the notes after the results.", "values": {"conductivity_W_per_m_K": 6.1, "conductivity_by_axis_W_per_m_K": {"a": 4.9, "b": 6.6, "c": 6.0}, "principal_conductivities_W_per_m_K": [4.0, 6.0, 8.5], "isotopically_pure_conductivity_W_per_m_K": 6.2, "conductivity_in_100_nm_grains_W_per_m_K": 4.0, "conductivity_by_axis_within_one_100_nm_grain_W_per_m_K": {"a": 3.4, "b": 4.4, "c": 3.7}, "frequency_below_which_heat_is_carried_in_100_nm_grains_cm-1": {"50%": 64, "90%": 251}, "percent_of_heat_by_the_lowest_three_branches_in_100_nm_grains": 71, "lattice_thermal_diffusivity_mm2_per_s": 2.4, "isochoric_heat_capacity_MJ_per_m3_K": 2.53, "heat_carriers": {"median_free_path_nm": 39, "median_speed_km_per_s": 2.6, "median_lifetime_ps": 13, "percent_of_heat_capacity_that_carries_half_the_heat": 0.94}, "heat_carriers_along_the_best_direction": {"median_speed_km_per_s": 2.4, "median_lifetime_ps": 14, "percent_of_heat_capacity_that_carries_half_the_heat": 0.51}, "heat_carriers_along_the_worst_direction": {"median_speed_km_per_s": 1.5, "median_lifetime_ps": 9.6, "percent_of_heat_capacity_that_carries_half_the_heat": 1.1}, "frequency_below_which_heat_is_carried_cm-1": {"50%": 50, "90%": 179}, "percent_of_heat_by_frequency_cm-1": {"0 to 50": 49, "50 to 100": 33, "100 to 150": 5, "150 to 200": 3, "200 to 250": 2, "250 to 300": 2, "over 300": 4}, "percent_of_heat_by_branch": {"1": 27, "2": 30, "3": 23, "4": 4, "5": 2, "6": 1, "7 to 36": 13}, "modes_that_carry_the_most_heat": [{"branch": 2, "at": "q = (0, 1/9, −1/9)", "equivalent_wavevectors": 2, "frequency_cm-1": 21, "speed_km_per_s": 3.0, "lifetime_ps": 130, "percent_of_heat": 3.0}, {"branch": 3, "at": "q = (0, 0, 1/9)", "equivalent_wavevectors": 2, "frequency_cm-1": 36, "speed_km_per_s": 5.2, "lifetime_ps": 43, "percent_of_heat": 2.6}, {"branch": 1, "at": "q = (1/9, 0, 0)", "equivalent_wavevectors": 2, "frequency_cm-1": 15, "speed_km_per_s": 3.3, "lifetime_ps": 91, "percent_of_heat": 2.5}, {"branch": 1, "at": "q = (0, 0, 1/9)", "equivalent_wavevectors": 2, "frequency_cm-1": 13, "speed_km_per_s": 2.2, "lifetime_ps": 200, "percent_of_heat": 2.3}, {"branch": 3, "at": "q = (0, 1/9, −1/9)", "equivalent_wavevectors": 2, "frequency_cm-1": 40, "speed_km_per_s": 5.6, "lifetime_ps": 25, "percent_of_heat": 1.9}, {"branch": 3, "at": "q = (0, 1/9, 0)", "equivalent_wavevectors": 2, "frequency_cm-1": 44, "speed_km_per_s": 5.9, "lifetime_ps": 22, "percent_of_heat": 1.8}, {"branch": 2, "at": "q = (1/9, 0, 0)", "equivalent_wavevectors": 2, "frequency_cm-1": 21, "speed_km_per_s": 3.2, "lifetime_ps": 63, "percent_of_heat": 1.6}, {"branch": 3, "at": "q = (1/9, 0, 1/9)", "equivalent_wavevectors": 2, "frequency_cm-1": 48, "speed_km_per_s": 4.7, "lifetime_ps": 30, "percent_of_heat": 1.3}], "heat_capacity_weighted_anharmonic_linewidth_percent_of_frequency": 2.0, "cubic_forces_at_classical_thermal_displacements_percent_of_harmonic": 15, "four_phonon_percent_of_heat_carrying_phonons_scattering": 10, "tunnelling_percent_of_conductivity": 4}, "structure": {"cell": {"a": 5.166, "b": 5.401, "c": 5.785, "alpha": 113.82, "beta": 91.98, "gamma": 97.29}, "sites": [["Cu", "2i", 0.2365, 0.0452, 0.1507], ["W", "2i", 0.2403, 0.4574, 0.8057], ["O", "2i", 0.086, 0.7248, 0.2054], ["O", "2i", 0.1637, 0.774, 0.7983], ["O", "2i", 0.3282, 0.2667, 0.5035], ["O", "2i", 0.3986, 0.3105, 0.0307]], "relaxed_in": "r²SCAN", "starting_structure": "a calculated one from the Open Quantum Materials Database"}, "ground_state": {"method": "r²SCAN", "program": "dft", "energy_above_hull_meV_per_atom": 46, "magnetic_order": "antiferromagnetic"}, "notes_on_the_results": {"notes": ["The direction of the lowest principal value lies 27° from a.", "The conductivity would be 12% higher without four-phonon scattering, and 1% lower in the relaxation-time approximation.", "Our own correction for the longest sound waves, which phono3py's mesh samples poorly, gives 13% of the conductivity.", "Tunnelling isn't calculated again for the mean values without four-phonon scattering, with one isotope of each element and in grains, but is held at 0.24 W/(m K).", "By the fitted force constants, the lowest optical mode at Γ is 81 cm⁻¹, with 70% of its kinetic energy on W, 16% on Cu and 14% on O; and the lowest mode of the waves that double the cell, at q = (0, 1/2, 0), is 43 cm⁻¹, moving the atoms mostly along a, with 75% of its kinetic energy on W and 25% on O.", "A separate calculation of its harmonic spectrum, by frozen waves, found no imaginary mode at its own wavevectors.", "The remaining notes are on the crystal's structure and ground state.", "Another structure of this formula, a measured one (COD 2101692) in space group P-1 too but with its atoms arranged differently, lies 41 meV per atom below the crystal.", "Without a U, the gap in r²SCAN of a compound with moments on an open d shell can be several times too narrow."]}, "run_times": {"this_property": ["Drawing of randomly displaced supercells: 3 s on 4 vCPUs (Intel Xeon).", "r²SCAN single point, 74 runs (spin-polarised): from 28 s (72 atoms, 2×2×2 k-mesh) to 3.0 min (120 atoms, 12 k-points) on 16 vCPUs (AMD EPYC), summing to 86 min.", "PBEsol+U single point, 4 runs (24 atoms, spin-polarised): from 19 s (24 k-points, light settings) to 31 s (36 k-points) on 4 vCPUs (AMD EPYC), summing to 93 s.", "PBEsol+U single point (24 atoms, 144 k-points, spin-polarised): 49 s on 16 vCPUs (AMD EPYC).", "PBEsol+U search for the lowest filling of the orbitals, 2 runs (24 atoms, 12 k-points, spin-polarised, light settings): 18 to 37 s each on 4 vCPUs (AMD EPYC).", "PBEsol+U relaxation (24 atoms, 36 k-points, spin-polarised, 9 steps): 28 s on 16 vCPUs (AMD EPYC).", "PBEsol+U single point with band energies, 3 runs (24 atoms, 144 k-points, spin-polarised): from 32 s (bands at 15 k-points) to 63 s (bands at 131 k-points) on 16 vCPUs (AMD EPYC), summing to 2.2 min.", "PBEsol+U DFPT permittivity and Born charges with their ground state (24 atoms, 60 k-points, 144-point k-mesh for the field's response in a reduced basis, spin-polarised): 14 min on 16 vCPUs (AMD EPYC).", "phono3py and FourPhonon, phonon Boltzmann transport with three-phonon scattering and randomly sampled four-phonon processes, after a fit of force constants to given forces (12 atoms, 729 three-phonon q-points): 9.0 min on 16 vCPUs (Intel Xeon).", "Together these used 30 vCPU-hours."]}}